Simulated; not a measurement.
{"material": "amorphous Ge₄₈Se₅₂", "family": "selector and phase-change alloys", "design": {"base": "Ge", "second": "Se", "second_percent": 52, "third": null, "third_percent": 0, "fourth": null, "fourth_percent": 0}, "nominal_atomic_percent": {"Ge": 48.0, "Se": 52.0}, "method": "One cell of this glass, which learned potentials quenched from the melt and DFT then relaxed. One cell's values scatter about the glass's. The melts were cooled under a load, which was chosen to bring six trial glasses near their measured densities. So fast a quench leaves more disorder than a real glass has, and the composition may really crystallise or unmix. VASP then calculated the cells in r²SCAN+rVV10 at one k-point, without spin. A cell counts as relaxed if no force is over 0.15 eV/Å. A learned potential proposes how the ions follow a strain or a field, and directions in which it slides are pinned. That can leave one cell's modulus a fifth too high. The moduli are Voigt's averages, an upper bound. Neighbours are counted within 0.4 Å of the sum of their covalent radii but not across four-membered rings, and their means are over the atoms. The mean bond length averages each kind of bond's median. The formation energy is from the elements' crystals and molecules, whose runs had their own cutoff and k-meshes, with no correction. The electrons' responses are plain r²SCAN's. The spectrum is of independent electrons on a finer mesh, with the empty bands raised by HSE06's shift. Tauc's line is fitted where α is 100,000 to 400,000 per cm. The index is at 1550 nm, from that spectrum alone. The index leaves out the defects' absorption, below the Tauc gap or under 0.25 eV in r²SCAN. A nearly gapless cell's index can be a fifth from the others'.", "check_against_measurements": {"summary": "Against measurements on chalcogenide films and glasses, this method's mean error, and its root-mean-square error in a change, were: density 3% low and 4% (32 cases, and 1 with no value); Young's modulus 14% low and 20% (32 cases); index 7% high and 11% (18 cases); dielectric constant κ 4% high and 24% (8 cases, and 2 with no value); Tauc gap 22% low and 29% (27 cases). Over amorphous materials of all sorts, they were 1% high and 2% for 50 bond lengths, and 1% high and 13% for 53 coordination numbers. Between like materials the Tauc gap did no better than predicting no change. There were too few cases to judge dielectric constant κ. No formation energy or thermal conductivity was compared.", "properties": {"density": {"bar": "met", "least_change_taken_as_resolved": "10%"}, "Young's modulus": {"bar": "missed, with an error in a change of 20%, against a bar of 13% and 44% for predicting no change", "least_change_taken_as_resolved": "22%"}, "refractive index": {"bar": "missed, with an error in a change of 11%, against a bar of 3.5% and 22% for predicting no change", "least_change_taken_as_resolved": "13%"}, "mean bond length": {"bar": "missed, with an error in a change of 2.7% among films, against a bar of 2% and 22% for predicting no change", "least_change_taken_as_resolved": "4%"}, "mean coordination number": {"bar": "missed, with an error in a change of 13% (15% among films), against a bar of 10% and 69% for predicting no change", "least_change_taken_as_resolved": "17%"}}, "failed": {"Tauc gap, between like materials": "an error in a change of 29%, against a bar of 9% and 24% for predicting no change"}}, "atoms_in_the_cell": {"Ge": 48, "Se": 52}, "density_g_per_cm3": 4.629, "youngs_modulus_gpa": 24.845, "mean_coordination": 2.98, "mean_bond_length_angstrom": 2.469, "formation_energy_ev_per_atom": -0.129, "bulk_modulus_gpa": 19.968, "shear_modulus_gpa": 9.61, "failures": [], "structure_from_the_learned_potential": {"cubic_cell_side_angstrom": 14.003, "positions_angstrom": {"Ge": [[3.541, 5.248, 5.79], [3.999, 10.12, 6.587], [1.388, 2.967, 11.54], [10.174, 13.206, 3.374], [6.341, 6.45, 3.644], [7.363, 10.613, 5.399], [4.887, 13.327, 5.399], [1.508, 2.524, 1.296], [13.118, 6.149, 9.652], [4.772, 2.126, 12.266], [4.961, 4.714, 9.855], [7.538, 13.279, 13.739], [12.849, 10.353, 8.954], [2.802, 6.03, 9.648], [12.244, 4.133, 0.125], [9.963, 8.001, 10.137], [3.054, 8.566, 1.149], [13.282, 6.058, 7.012], [6.022, 4.672, 6.07], [10.863, 5.5, 12.125], [2.644, 0.411, 2.518], [9.658, 11.216, 12.388], [11.831, 7.069, 2.415], [12.218, 3.32, 2.523], [3.747, 8.91, 11.791], [1.8, 12.0, 2.403], [9.255, 9.679, 3.122], [9.228, 0.92, 0.527], [13.644, 13.373, 7.25], [1.899, 7.396, 3.048], [0.259, 8.935, 4.115], [10.122, 2.702, 3.657], [12.655, 10.201, 2.628], [1.062, 5.09, 2.311], [5.256, 7.478, 0.788], [0.673, 2.812, 5.063], [1.204, 12.769, 10.45], [7.207, 0.422, 4.934], [6.403, 11.616, 8.567], [1.772, 5.322, 7.486], [9.244, 5.107, 8.863], [5.262, 0.166, 13.802], [9.855, 0.673, 10.817], [11.887, 13.329, 10.128], [8.821, 5.997, 3.6], [4.099, 2.696, 8.763], [3.61, 12.401, 13.289], [7.043, 0.673, 8.669]], "Se": [[11.182, 13.832, 1.309], [4.242, 12.557, 7.632], [8.304, 2.458, 2.093], [3.628, 7.441, 4.695], [3.132, 8.385, 9.569], [3.984, 0.9, 10.34], [7.867, 12.795, 3.099], [5.068, 11.044, 4.463], [9.257, 1.774, 8.818], [13.673, 0.756, 9.514], [2.7, 0.249, 4.951], [10.049, 5.635, 1.545], [2.803, 3.73, 4.087], [13.823, 2.315, 13.444], [5.014, 0.617, 2.091], [9.982, 7.845, 4.604], [13.874, 11.523, 1.092], [5.406, 5.302, 1.648], [8.602, 6.27, 11.101], [11.381, 12.298, 8.027], [13.29, 4.902, 4.076], [1.851, 8.493, 13.134], [12.085, 7.737, 11.31], [13.019, 11.588, 11.316], [6.344, 9.393, 7.382], [4.183, 11.218, 11.302], [10.503, 0.812, 5.076], [3.792, 10.91, 1.319], [11.673, 4.252, 10.094], [1.472, 10.988, 4.554], [6.434, 3.682, 11.468], [9.415, 4.28, 5.243], [11.266, 11.301, 4.33], [9.922, 2.235, 12.628], [5.705, 7.73, 12.453], [7.73, 10.962, 0.002], [13.779, 1.526, 3.033], [8.098, 13.112, 11.341], [7.939, 12.78, 6.783], [1.629, 13.554, 13.236], [1.002, 5.599, 11.24], [11.068, 9.214, 1.147], [13.652, 8.461, 6.382], [8.958, 10.08, 10.273], [5.669, 2.163, 7.025], [3.18, 3.643, 13.16], [6.709, 8.565, 2.356], [1.875, 2.935, 8.003], [6.327, 5.851, 8.266], [10.199, 7.266, 7.953], [13.569, 6.176, 0.524], [0.932, 11.425, 8.132]]}}, "structure_relaxed_by_dft": {"cubic_cell_side_angstrom": 13.965, "positions_angstrom": {"Ge": [[3.642, 5.238, 5.638], [3.903, 10.005, 6.534], [1.392, 3.085, 11.395], [10.182, 13.215, 3.476], [6.407, 6.373, 3.682], [7.361, 10.533, 5.487], [4.841, 13.264, 5.463], [1.394, 2.425, 1.113], [13.128, 6.053, 9.483], [4.667, 2.153, 12.279], [4.931, 4.649, 9.778], [7.496, 13.294, 13.711], [12.426, 10.458, 8.96], [2.87, 6.076, 9.538], [12.146, 4.074, 0.045], [9.869, 7.899, 10.005], [3.061, 8.603, 1.135], [13.35, 5.903, 6.851], [6.1, 4.505, 5.923], [10.939, 5.514, 12.038], [2.648, 0.441, 2.559], [9.632, 11.017, 12.53], [11.885, 7.039, 2.182], [12.23, 3.249, 2.442], [3.835, 8.894, 11.74], [1.872, 11.977, 2.527], [9.193, 9.71, 2.964], [9.107, 0.97, 0.66], [13.739, 13.293, 7.379], [1.886, 7.402, 2.987], [0.23, 8.894, 4.102], [10.167, 2.75, 3.695], [12.608, 10.204, 2.65], [1.25, 5.055, 2.066], [5.222, 7.407, 0.807], [0.691, 2.857, 4.925], [1.114, 12.377, 10.741], [7.145, 0.435, 5.047], [6.312, 11.522, 8.582], [1.88, 5.365, 7.346], [8.943, 5.103, 8.629], [5.218, 0.203, 13.809], [9.838, 0.848, 10.906], [11.907, 13.531, 10.25], [8.871, 6.004, 3.5], [3.999, 2.631, 8.765], [3.666, 12.317, 13.302], [6.984, 0.599, 8.783]], "Se": [[11.095, 13.818, 1.343], [4.146, 12.456, 7.67], [8.246, 2.513, 2.254], [3.667, 7.471, 4.598], [3.176, 8.435, 9.505], [3.776, 0.907, 10.404], [7.872, 12.805, 3.225], [5.083, 10.989, 4.492], [9.146, 1.849, 8.886], [0.031, 0.595, 9.793], [2.678, 0.229, 5.004], [9.986, 5.69, 1.385], [2.847, 3.729, 3.916], [13.677, 2.266, 13.153], [5.049, 0.549, 2.174], [9.867, 7.922, 4.514], [13.892, 11.544, 1.19], [5.459, 5.232, 1.673], [8.58, 6.111, 10.98], [11.272, 12.659, 8.112], [13.383, 4.912, 3.845], [1.884, 8.662, 13.053], [12.093, 7.732, 11.03], [12.659, 11.584, 11.409], [6.297, 9.3, 7.395], [4.496, 11.167, 11.384], [10.555, 0.887, 5.149], [3.939, 10.884, 1.359], [11.768, 4.162, 10.082], [1.434, 10.94, 4.671], [6.386, 3.589, 11.393], [9.676, 4.44, 5.242], [11.259, 11.293, 4.38], [9.648, 2.371, 12.726], [5.674, 7.551, 12.426], [7.6, 10.992, 0.124], [13.739, 1.422, 2.951], [8.268, 13.025, 11.394], [7.888, 12.831, 6.918], [1.65, 13.477, 13.116], [1.071, 5.738, 11.13], [11.055, 9.264, 1.076], [13.543, 8.34, 6.326], [8.869, 9.963, 10.35], [5.652, 2.052, 7.127], [3.152, 3.776, 13.098], [6.706, 8.509, 2.363], [1.851, 2.943, 7.831], [6.295, 5.793, 8.123], [9.954, 7.281, 7.777], [13.465, 6.152, 0.34], [0.689, 11.16, 8.143]]}}, "run_times": ["melt and quench on a learned NEP in LAMMPS, and an anneal on PET-MAD-S 1.6, 6 runs (100 atoms): 841 to 1,242 s each on 4 vCPUs (AMD EPYC, Intel Xeon).", "r²SCAN+rVV10 relaxation in VASP, 6 runs (100 atoms): 510 to 1,017 s each on 16 vCPUs (AMD EPYC, Intel Xeon).", "r²SCAN response to a field in VASP, 3 runs (100 atoms): 1,156 to 1,528 s each on 16 vCPUs (AMD EPYC, Intel Xeon).", "r²SCAN+rVV10 force constants in VASP, 3 runs (100 atoms): 444 to 748 s each on 16 vCPUs (AMD EPYC).", "r²SCAN+rVV10 elastic constants in VASP, 6 runs (100 atoms): 583 to 904 s each on 16 vCPUs (AMD EPYC, Intel Xeon).", "HSE06 levels in VASP, 4 runs (100 atoms): 135 to 229 s each on 16 vCPUs (AMD EPYC, Intel Xeon).", "r²SCAN optical spectrum in VASP, 4 runs (100 atoms): 331 to 587 s each on 16 vCPUs (AMD EPYC, Intel Xeon).", "r²SCAN response to a field in VASP, with no result: 46 s on 16 vCPUs (Intel Xeon)."]}